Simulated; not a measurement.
{"formula": "Fe2NiPt6", "space_group": "Fmmm", "property": "relaxed structure and formation energy", "method": {"name": "r²SCAN", "program": "our DFT code", "known_error": "On magnetic metals in our tests, it missed measured formation enthalpies by 0.08 eV per atom and volumes by 2% on average. Its competing phases and elements may have used any of our builds. Put on one zero, their energies agreed within 0.13 meV per atom in nine of ten, but about one magnetic run in fifty ended in another state."}, "notes": ["A learned potential took the relaxation's first steps, and DFT finished it. No distortion of lower symmetry was looked for, except any that an order of spins or orbitals brings, so the crystal may be unstable against one.", "The values with spin–orbit coupling rest on a further run, with no atom moved and the spins started along c. All the others leave it out. In our tests on six compounds, our DFT code and VASP differed by 0.01 eV per atom on average in the coupling's effect on the formation energy.", "The hull is built from a list of measured and predicted phases of these elements, in the same method. Most of those were relaxed by a learned potential and then loosely by DFT, which in a few left the potential's cell as it was.", "In our tests the cohesive energies of 22 transition metals missed by 0.4 eV per atom on average, and a compound carries its elements' errors in proportion.", "The states at the Fermi level are averaged over about 0.1 eV.", "A label such as Pt1 counts that element's sites, in the structure's order.", "The formation energy is relative to ferromagnetic bcc Fe, ferromagnetic fcc Ni and fcc Pt.", "Our list of phases has no other structure of this formula, so none was compared.", "r²SCAN puts the magnetic metals Cr, Fe and Co too low in energy beside many of their compounds, so one that has been made can seem unstable, most of all where that element is among its competing phases. In our tests, the formation energies of CoSb, Co₂P, Zr₂Co, HfCo₂, FeGe, FeSi and Cr₃Si lay about 0.1 to 0.2 eV per atom above measured ones, but those of Pt's alloys with Cr or Fe (CrPt₃, FePt, FePt₃ and Fe₃Pt) lay about as far below.", "r²SCAN can give a metal moments that are too large, or that the real one lacks, and can choose the wrong order."], "values": {"formation_energy_eV_per_atom": -0.287, "energy_above_hull_meV_per_atom": 1, "cohesive_energy_eV_per_atom": 5.63, "band_gap_eV": 0.0, "states_at_fermi_level_per_eV_per_atom": 0.43, "unenhanced_sommerfeld_coefficient_mJ_per_K2_per_mol_of_atoms": 1.01, "density_g_per_cm3": 17.4, "volume_Å3_per_atom": 14.22, "magnetic_order": "ferromagnetic", "kind_of_order_is_decided_in_this_method": true, "net_moment_μB_per_formula_unit": 9.71, "formation_energy_with_spin_orbit_eV_per_atom": -0.266, "band_gap_with_spin_orbit_eV": 0.0, "states_at_fermi_level_with_spin_orbit_per_eV_per_atom": 0.47, "dimensions_of_bonding": 3, "is_polar": false, "nearest_neighbours_Å": {"Fe–Pt": 2.58, "Ni–Pt": 2.62}, "neighbours": {"Fe": "8 Pt (2 at 2.58, 4 at 2.61 and 2 at 2.67 Å), 2 Ni at 2.69 Å and 2 Fe at 2.89 Å [cuboctahedron]", "Ni": "8 Pt (4 at 2.62 and 4 at 2.64 Å) and 4 Fe at 2.69 Å [cuboctahedron]", "Pt1": "2 Fe at 2.58 Å, 2 Ni at 2.64 Å and 8 Pt (4 at 2.77, 2 at 2.82 and 2 at 2.87 Å) [cuboctahedron]", "Pt2": "3 Fe (2 at 2.61 and 1 at 2.67 Å), 1 Ni at 2.62 Å and 8 Pt at 2.74 to 2.90 Å [cuboctahedron]"}, "shortest_distances_of_other_pairs_Å": {"Ni–Ni": 3.89}, "lowest_mixture_of_other_formulas": [{"formula": "FePt3", "space_group": "Pm-3m", "share_of_atoms": 0.444, "formation_energy_eV_per_atom": -0.297, "structure_is_from": "the Materials Project"}, {"formula": "FeNiPt4", "space_group": "Cmmm", "share_of_atoms": 0.333, "formation_energy_eV_per_atom": -0.264, "structure_is_by_analogy": true}, {"formula": "FeNiPt2", "space_group": "P4/mmm", "share_of_atoms": 0.222, "formation_energy_eV_per_atom": -0.305, "structure_is_from": "the Materials Project"}], "energy_above_that_mixture_meV_per_atom": 1}, "structure": {"cell": {"a": 3.894, "b": 11.232, "c": 11.704}, "sites": [["Fe", "8i", 0, 0, 0.3412], ["Ni", "4a", 0, 0, 0], ["Pt", "8h", 0, 0.3406, 0], ["Pt", "16m", 0, 0.1546, 0.1678]], "relaxed_in": "r²SCAN", "before_relaxation": {"source": "a calculated one from the Alexandria database", "space_group": "Fmmm", "cell": {"a": 3.906, "b": 11.377, "c": 11.768}, "sites": [["Fe", "8i", 0, 0, 0.3399], ["Ni", "4a", 0, 0, 0], ["Pt", "8h", 0, 0.3402, 0], ["Pt", "16m", 0, 0.1555, 0.1678]]}}, "notes_on_the_results": {"notes": ["The relaxed crystal is itself among the listed phases, one from Alexandria."]}, "run_times": {"relaxation_and_ground_state": ["The learned potential PET-OMat, first guess at the structure, which DFT may not use (9 atoms): 7 s on 4 vCPUs (AMD EPYC).", "Our DFT code, r²SCAN single point, 6 runs (9 atoms): from 11 s (375 k-points, light settings) to 30 s (375 k-points, spin-polarised, light settings) on 4 vCPUs (AMD EPYC), summing to 2.0 min.", "Our DFT code, r²SCAN single point, 11 runs (spin-polarised): from 12 s to 54 s (both of those: 18 atoms, 180 k-points, light settings) on 16 vCPUs (AMD EPYC), summing to 4.4 min.", "Our DFT code, r²SCAN relaxation, 3 runs (spin-polarised): from 18 s (9 atoms, 375 k-points, 5 steps) to 24 s (18 atoms, 180 k-points, 5 steps) on 16 vCPUs (AMD EPYC), summing to 62 s.", "Our DFT code, r²SCAN single point (9 atoms, 375 k-points, spin-polarised, light settings): 65 s on 4 vCPUs (AMD EPYC).", "Our DFT code, r²SCAN single point with band energies (9 atoms, 648 k-points, bands at 259 k-points, spin-polarised): 27 s on 16 vCPUs (AMD EPYC).", "Our DFT code, r²SCAN single point with density of states (9 atoms, 192 k-points, 1,536-point k-mesh for the density of states, spin-polarised): 17 s on 16 vCPUs (AMD EPYC).", "Our DFT code, r²SCAN+SOC single point with density of states (9 atoms, 192 k-points, 1,536-point k-mesh for the density of states): 55 s on 16 vCPUs (AMD EPYC).", "Together these used 2.1 vCPU-hours."]}}